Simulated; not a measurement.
{"formula": "Mg3Ag4In", "space_group": "P4/mmm", "property": "electric field gradients and quadrupole couplings", "method": {"name": "r²SCAN", "program": "dft", "known_error": "In our tests on 74 crystals, 83 quadrupole couplings of various elements lay typically 10% from the measured ones, and within 25% four times in five, though small ones can be far off."}, "notes": ["The gradients are for atoms at rest. Vzz is the tensor's principal value of largest size. A coupling is the size of eQVzz/h, for the isotope's tabulated quadrupole moment Q (Stone, IAEA, INDC(NDS)-0833, 2021). A site's number counts its element's sites in the structure's order.", "Spin–orbit coupling is left out, which can move the gradients at and beside In. In our tests it moved some heavy elements' by next to nothing, and Bi's in Bi₂Se₃ by over half."], "caution": "Some of these results are doubtful; see the notes after them.", "structure": {"cell": {"a": 4.694, "c": 6.669}, "sites": [["Mg", "1a", 0, 0, 0], ["Mg", "1b", 0, 0, 0.5], ["Mg", "1c", 0.5, 0.5, 0], ["Ag", "4i", 0, 0.5, 0.2427], ["In", "1d", 0.5, 0.5, 0.5]], "relaxed_in": "r²SCAN", "starting_structure": "a calculated one from the Alexandria database"}, "values": {"sites": {"Mg1": {"Vzz_1e21_V_per_m2": -0.04, "asymmetry": 0.0, "isotope": "25Mg", "quadrupole_coupling_size_MHz": 0.21, "highest_NQR_line_MHz": 0.063}, "Mg2": {"Vzz_1e21_V_per_m2": -0.57, "asymmetry": 0.0, "isotope": "25Mg", "quadrupole_coupling_size_MHz": 2.74, "highest_NQR_line_MHz": 0.822}, "Mg3": {"Vzz_1e21_V_per_m2": 0.58, "asymmetry": 0.0, "isotope": "25Mg", "quadrupole_coupling_size_MHz": 2.8, "highest_NQR_line_MHz": 0.839}, "Ag": {"Vzz_1e21_V_per_m2": 0.65, "asymmetry": 0.04}, "In": {"Vzz_1e21_V_per_m2": 0.85, "asymmetry": 0.0, "Vzz_axis": "along c", "isotope": "115In", "quadrupole_coupling_size_MHz": 15.9, "highest_NQR_line_MHz": 2.66}}}, "ground_state": {"method": "r²SCAN", "program": "dft", "energy_above_hull_meV_per_atom": 1, "magnetic_order": "none"}, "notes_on_the_results": {"notes": ["At In, a coarser mesh of k-points changes the gradient by 12%.", "By Löwdin's projections, In's p orbital along the axis of Vzz holds 1.08 electrons, and the two across it 1.12 each on average. These counts move charge from anions to cations, so they compare only between sites with like neighbours, and to about 0.03 electron. In our tests an imbalance of under 0.2 electron followed the gradient poorly.", "At Mg1, Mg2, Mg3 and Ag, a coarser mesh of k-points may change the gradient by up to a quarter, or by 0.04 × 10²¹ V/m² where it is small."]}, "run_times": {"this_property": ["r²SCAN single point with electric field gradients (8 atoms, 2,592 k-points): 13 s on 16 vCPUs (AMD EPYC).", "r²SCAN single point with electric field gradients (8 atoms, 1,280 k-points): 23 s on 4 vCPUs (AMD EPYC).", "r²SCAN single point (8 atoms, 640 k-points): 20 s on 4 vCPUs (AMD EPYC).", "Together these used 6.3 vCPU-minutes."]}}